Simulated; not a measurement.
{"property": "hyperfine couplings of a paramagnetic defect, as ESR and ENDOR would see them", "host": "4H-SiC", "formula": "SiC", "defect": "Mg on a site of Si next to vanadium (V, which isn't a vacancy) on a site of Si", "symbol": "Mg_Si–V_Si", "charge": 1, "spin_S": "1", "lies_on": "the hexagonal site of Si and the quasi-cubic site of Si", "method": "Every coupling is calculated by DFT, and not measured, in the plane-wave PAW program VASP 6.6.1 (a patched build), with the tensors as in Szász, Hornos, Marsman and Gali (Phys. Rev. B 88, 075202). Each is under its method's name: the screened hybrid HSE06; DD-PBE0, an unscreened hybrid with a share of 1/ε∞ = 0.151 of exact exchange (with ε∞ from r²SCAN in our DFT code); the meta-GGA r²SCAN; or the GGA PBEsol. With less exact exchange a trapped carrier tends to spread further. The cell has 160 sites, on r²SCAN's lattice from our DFT code, with the Γ point alone, a cutoff of 405 eV and the PAW files C, Mg_pv, Si_GW and V_pv. The starting structure and the spin came from an earlier search over sites, shapes and spins, in r²SCAN and HSE06 in our DFT code. HSE06 relaxed it at that spin, aiming at forces under 0.05 eV/Å. Each method was then made self-consistent at that one structure and spin, from HSE06's orbitals. To show the one k-point's error, which is probably smaller in the hybrids, PBEsol was also run on a 2×2×2 Monkhorst–Pack mesh. The contact term includes VASP's perturbative term for the core's polarisation at C and V, which VASP finds with a GGA's potential in every method. It leaves out the frozen core's polarisation at Mg and Si. The calculation is scalar-relativistic, with no spin–orbit coupling, and so has no g shift and no orbital term. It has no vibrations either. Nuclear spins, moments and abundances are from EasySpin's table, after Stone (IAEA INDC(NDS)-0658 and 0650). For V the quadrupole moment is from Stone's later table (INDC(NDS)-0833).", "lab_check": "For nuclei other than transition-metal guests' own, the method passed its check against 73 measured couplings of 45 centres: HSE06's median error in a coupling's size was 7%, with 65 within 30%. DD-PBE0's was 7%, r²SCAN's 10% and PBEsol's 19%. HSE06's median error in 16 measured quadrupole couplings' sizes was 8%, and 58 of 71 centres had the point group of their source's model. Signs weren't checked, and many of the measured values were read from abstracts or from others' tables. Another 8 measured centres have no finished calculation.", "known_error": "In tests in HSE06 on a few centres, the largest coupling of the atom with the most spin changed by up to 7% in a cell twice as large (5 centres, in SiC, AlN, Si₃N₄ and HfO₂), by up to 3% with a higher cutoff and finer grids (9 centres), and by under 1% when relaxed further (10). In the first two of those tests, weaker couplings changed by up to 11% and 6%. All of those were at the Γ point. For five more centres in smaller cells of InGaZnO₄, In₂O₃ and ZnO, three of them at a mean-value point, the higher cutoff and finer grids changed none by over 4%. In narrower gaps the spin reaches further, and the errors are larger: for Se⁺ in Si, in PBEsol, 512 sites on a mesh changed the nearest Si's coupling by about 20%, and a weaker one by over a factor of two. Each PAW file was tested on a few small radicals or free ions, against all-electron X2C in PySCF in the same functional, with the coupling's operator by our own code. Each isotope below has VASP's error in a for the worst test with s-like spin, and for the worst with pure p or d spin, whose a comes from polarisation alone, where there was such a test. Those errors are percentages of the all-electron HSE06 value, and a positive one lies on the side away from zero. With p or d spin, much of r²SCAN's and PBEsol's difference from HSE06 in a is this error in the core's treatment, so b and the atoms' spins compare the functionals more fairly. The field gradients weren't tested in that way. Quadrupole couplings of B, Zn, Ga, Ge and In may be somewhat off. Searching 61 defects again, with three times the random moves, found a lower state at 7 of their 183 stable charges (4%).", "definitions": "Couplings are for H = S·A·I, with the state's whole spin S, and include the sign of the isotope's magnetic moment. The isotropic part a is the contact term. The axial part b is half of the dipolar principal value of largest size, so an axial tensor has a + 2b along its axis and a − b across it. At g = 2, 28.0 MHz splits a line by 1 mT. Vzz is the electric field gradient's principal value of largest size, and η is |Vxx − Vyy|/|Vzz|. In the methods other than HSE06, b and Vzz are from the principal values whose axes lie nearest to HSE06's. An atom's spin is the net spin, in electrons, of all the space that is nearer to it than to any other atom, so a vacancy's is shared among its neighbours. The parts by angular momentum are those within its PAW sphere, which misses much of a diffuse orbital and can take in some of a neighbour's. Places are in Å from the defect's middle. They and the axes are in the Cartesian frame of the primitive cell below. A small v is a vacancy.", "structure_in_HSE06": {"in_words": "One Mg lies on a 4-fold site of Si, with 4 C at 2.09 to 2.16 Å. One V lies on a 4-fold site of Si, with 4 C at 1.82 to 1.97 Å. Those two atoms are 3.04 Å apart.", "atoms_as_element_x_y_z_spin": ["Mg 0.78 -0.45 1.23 0.10", "V -0.78 0.45 -1.23 -0.02", "C -0.94 0.54 0.58 0.02", "C -0.75 2.26 -1.85 0.00", "C -2.33 -0.49 -1.85 0.00", "C 0.85 -0.49 -1.80 0.04", "C 2.56 0.54 0.63 0.46", "C 0.81 -2.49 0.62 0.46", "C 0.81 -0.47 3.38 0.35"]}, "spin_on_all_atoms_by_element": {"HSE06": {"C": 1.85, "Mg": 0.1, "Si": 0.07, "V": -0.02}, "DD-PBE0": {"C": 1.82, "Mg": 0.1, "Si": 0.09, "V": -0.01}, "r²SCAN": {"C": 1.86, "Mg": 0.09, "Si": 0.06, "V": -0.01}, "PBEsol": {"C": 1.76, "Mg": 0.08, "Si": 0.15, "V": 0.0}, "PBEsol on the mesh": {"C": 1.75, "Mg": 0.09, "Si": 0.15, "V": 0.0}}, "isotopes": {"²⁵Mg": {"I": "5/2", "γ/2π_MHz/T": -2.608, "Q_barn": 0.199, "natural_abundance_percent": 10.0, "tests_on_radicals": {"with s-like spin": {"all_electron_a_in_HSE06_MHz": -177, "VASP's_error_percent": {"HSE06": 0, "r²SCAN": -6, "PBEsol": 0}}, "VASP's_error_in_b_in_HSE06_percent": 1}}, "⁵¹V": {"I": "7/2", "γ/2π_MHz/T": 11.213, "Q_barn": -0.052, "natural_abundance_percent": 99.75, "tests_on_radicals": {"with pure d spin": {"all_electron_a_in_HSE06_MHz": -278, "VASP's_error_percent": {"HSE06": 1, "PBEsol": 5}}}}, "¹³C": {"I": "1/2", "γ/2π_MHz/T": 10.708, "natural_abundance_percent": 1.07, "tests_on_radicals": {"with s-like spin": {"all_electron_a_in_HSE06_MHz": 288, "VASP's_error_percent": {"HSE06": 1, "r²SCAN": 9, "PBEsol": 5}}, "with pure p spin": {"all_electron_a_in_HSE06_MHz": 83.2, "VASP's_error_percent": {"HSE06": 5, "r²SCAN": 40, "PBEsol": 19}}, "VASP's_error_in_b_in_HSE06_percent": 3}}, "²⁹Si": {"I": "1/2", "γ/2π_MHz/T": -8.465, "natural_abundance_percent": 4.6832, "tests_on_radicals": {"with s-like spin": {"all_electron_a_in_HSE06_MHz": -416, "VASP's_error_percent": {"HSE06": 1, "r²SCAN": -5, "PBEsol": 2}}, "with pure p spin": {"all_electron_a_in_HSE06_MHz": -145, "VASP's_error_percent": {"HSE06": 3, "r²SCAN": -15, "PBEsol": 8}}, "VASP's_error_in_b_in_HSE06_percent": -1}}}, "about_the_shells": "No symmetry was imposed on the runs. The approximate point group has those of the crystal's operations that keep the nearby atoms within 0.07 Å (0.2 Å in a flexible network, if its bonds match), and the main spins and their couplings within 15%, in HSE06 or on a mesh if one was run. Spins and tensors are averaged over it, since the supercell and its k-point often have less symmetry than the defect. Where they split like nuclei by more than that, the group found is too low. A shell is the nuclei of one element that lie about as far from the defect's middle and whose principal values match within about 5% of the largest, by symmetry or by chance. Its values are their mean, and its place, neighbours and axis are those of one of them. Only the defect's own atoms, those with the most spin and the most strongly coupled are given, and none that lies nearly as close to the defect's image in the next cell. The values are for one frozen structure, whose spin can be gathered on fewer atoms than ESR finds. A real centre that hops or tunnels between like distortions shows their average, and one on another of the host's sites may differ.", "approximate_point_group": "Cs", "shells": [{"nucleus": "²⁵Mg", "count": 1, "role": "the defect's own", "place_Å": "0.78 -0.45 1.23", "from_the_nearest_atom_with_the_most_spin_Å": 2.12, "neighbours": "4 C at 2.09 to 2.16 Å", "spin_on_each_atom": {"HSE06": 0.098, "DD-PBE0": 0.096, "r²SCAN": 0.093, "PBEsol": 0.084, "PBEsol on the mesh": 0.094}, "spin_in_its_sphere_in_HSE06": {"s": -0.009, "p": 0.036, "d": 0.014}, "isotropic_a_MHz": {"HSE06": 11.1, "DD-PBE0": 8.5, "r²SCAN": 6.06, "PBEsol": 2.95, "PBEsol on the mesh": 3.15}, "axial_b_MHz": {"HSE06": 1.74, "DD-PBE0": 1.6, "r²SCAN": 1.52, "PBEsol": 1.23, "PBEsol on the mesh": 1.39}, "principal_values_in_HSE06_MHz": [14.6, 9.75, 9.0], "axis_of_b_in_HSE06": "0.77 -0.44 0.46", "quadrupole_coupling_eQVzz/h_MHz": {"HSE06": -9.94, "DD-PBE0": -8.73, "r²SCAN": -8.25, "PBEsol": -5.84, "PBEsol on the mesh": -6.67}, "η_in_HSE06": 0.19}, {"nucleus": "⁵¹V", "count": 1, "role": "the defect's own", "place_Å": "-0.78 0.45 -1.23", "from_the_nearest_atom_with_the_most_spin_Å": 3.82, "neighbours": "4 C at 1.82 to 1.97 Å", "spin_on_each_atom": {"HSE06": -0.016, "DD-PBE0": -0.01, "r²SCAN": -0.009, "PBEsol": 0.003, "PBEsol on the mesh": 0.001}, "spin_in_its_sphere_in_HSE06": {"d": -0.015}, "isotropic_a_MHz": {"HSE06": 2.4, "DD-PBE0": 2.42, "r²SCAN": 1.75, "PBEsol": 1.74, "PBEsol on the mesh": 2.65}, "core's_part_of_a_in_HSE06_MHz": 2.08, "axial_b_MHz": {"HSE06": 0.72, "DD-PBE0": 0.53, "r²SCAN": 0.47, "PBEsol": 0.23, "PBEsol on the mesh": 0.1}, "principal_values_in_HSE06_MHz": [3.84, 2.28, 1.07], "quadrupole_coupling_eQVzz/h_MHz": {"HSE06": 3.12, "DD-PBE0": 2.87, "r²SCAN": 2.62, "PBEsol": 2.45, "PBEsol on the mesh": 2.42}, "η_in_HSE06": 0.83}, {"nucleus": "¹³C", "count": 2, "role": "the one with the most spin in HSE06", "place_Å": "0.81 -2.49 0.62", "neighbours": "3 Si at 1.84 to 1.86 Å and 1 Mg at 2.13 Å", "spin_on_each_atom": {"HSE06": 0.456, "DD-PBE0": 0.419, "r²SCAN": 0.414, "PBEsol": 0.328, "PBEsol on the mesh": 0.351}, "spin_in_its_sphere_in_HSE06": {"s": 0.013, "p": 0.246}, "isotropic_a_MHz": {"HSE06": 18.8, "DD-PBE0": 15.1, "r²SCAN": 29.7, "PBEsol": 10.7, "PBEsol on the mesh": 11.7}, "core's_part_of_a_in_HSE06_MHz": -25.3, "axial_b_MHz": {"HSE06": 21.7, "DD-PBE0": 19.9, "r²SCAN": 20.1, "PBEsol": 15.0, "PBEsol on the mesh": 16.3}, "principal_values_in_HSE06_MHz": [62.2, -3.28, -2.4], "axis_of_b_in_HSE06": "0.04 0.94 0.33"}, {"nucleus": "¹³C", "count": 1, "place_Å": "0.81 -0.47 3.38", "from_the_nearest_atom_with_the_most_spin_Å": 3.41, "neighbours": "3 Si at 1.85 to 1.86 Å and 1 Mg at 2.16 Å", "spin_on_each_atom": {"HSE06": 0.354, "DD-PBE0": 0.335, "r²SCAN": 0.322, "PBEsol": 0.271, "PBEsol on the mesh": 0.306}, "spin_in_its_sphere_in_HSE06": {"s": 0.012, "p": 0.193}, "isotropic_a_MHz": {"HSE06": 20.2, "DD-PBE0": 16.7, "r²SCAN": 26.4, "PBEsol": 11.9, "PBEsol on the mesh": 15.0}, "core's_part_of_a_in_HSE06_MHz": -19.7, "axial_b_MHz": {"HSE06": 16.7, "DD-PBE0": 15.7, "r²SCAN": 15.3, "PBEsol": 12.1, "PBEsol on the mesh": 13.8}, "principal_values_in_HSE06_MHz": [53.6, 4.16, 2.99], "axis_of_b_in_HSE06": "-0.08 0.04 1.00"}, {"nucleus": "²⁹Si", "count": 2, "place_Å": "2.38 -3.16 1.33", "from_the_nearest_atom_with_the_most_spin_Å": 1.84, "neighbours": "4 C at 1.84 to 1.88 Å", "spin_on_each_atom": {"HSE06": -0.001, "DD-PBE0": 0.001, "r²SCAN": -0.002, "PBEsol": 0.006, "PBEsol on the mesh": 0.005}, "spin_in_its_sphere_in_HSE06": {"s": -0.003, "p": -0.006, "d": 0.007}, "isotropic_a_MHz": {"HSE06": 14.1, "DD-PBE0": 12.4, "r²SCAN": 12.9, "PBEsol": 8.7, "PBEsol on the mesh": 8.41}, "axial_b_MHz": {"HSE06": 0.25, "DD-PBE0": 0.25, "r²SCAN": 0.35, "PBEsol": 0.25, "PBEsol on the mesh": 0.23}, "principal_values_in_HSE06_MHz": [14.6, 14.0, 13.8], "axis_of_b_in_HSE06": "0.67 0.39 0.63"}, {"nucleus": "²⁹Si", "count": 2, "place_Å": "-0.77 -3.16 1.33", "from_the_nearest_atom_with_the_most_spin_Å": 1.85, "neighbours": "4 C at 1.85 to 1.88 Å", "spin_on_each_atom": {"HSE06": 0.003, "DD-PBE0": 0.005, "r²SCAN": 0.002, "PBEsol": 0.008, "PBEsol on the mesh": 0.009}, "spin_in_its_sphere_in_HSE06": {"s": -0.003, "p": -0.004, "d": 0.009}, "isotropic_a_MHz": {"HSE06": 12.7, "DD-PBE0": 11.1, "r²SCAN": 11.7, "PBEsol": 7.7, "PBEsol on the mesh": 7.43}, "axial_b_MHz": {"HSE06": -0.44, "DD-PBE0": -0.46, "r²SCAN": -0.44, "PBEsol": -0.41, "PBEsol on the mesh": -0.47}, "principal_values_in_HSE06_MHz": [13.4, 12.8, 11.8], "axis_of_b_in_HSE06": "0.81 0.54 -0.23"}, {"nucleus": "²⁹Si", "count": 2, "place_Å": "0.81 -2.29 -1.23", "from_the_nearest_atom_with_the_most_spin_Å": 1.86, "neighbours": "4 C at 1.86 to 1.89 Å", "spin_on_each_atom": {"HSE06": 0.008, "DD-PBE0": 0.009, "r²SCAN": 0.006, "PBEsol": 0.011, "PBEsol on the mesh": 0.012}, "spin_in_its_sphere_in_HSE06": {"s": -0.003, "p": -0.004, "d": 0.009}, "isotropic_a_MHz": {"HSE06": 11.6, "DD-PBE0": 10.1, "r²SCAN": 10.7, "PBEsol": 6.86, "PBEsol on the mesh": 6.42}, "axial_b_MHz": {"HSE06": -0.69, "DD-PBE0": -0.67, "r²SCAN": -0.62, "PBEsol": -0.57, "PBEsol on the mesh": -0.56}, "principal_values_in_HSE06_MHz": [12.4, 12.2, 10.3], "axis_of_b_in_HSE06": "0.02 -0.17 0.98"}, {"nucleus": "¹³C", "count": 2, "place_Å": "3.90 3.11 0.69", "from_the_nearest_atom_with_the_most_spin_Å": 2.9, "neighbours": "4 Si at 1.88 to 1.90 Å", "spin_on_each_atom": {"HSE06": 0.055, "DD-PBE0": 0.058, "r²SCAN": 0.06, "PBEsol": 0.06, "PBEsol on the mesh": 0.058}, "spin_in_its_sphere_in_HSE06": {"s": 0.003, "p": 0.034}, "isotropic_a_MHz": {"HSE06": 5.08, "DD-PBE0": 4.4, "r²SCAN": 6.67, "PBEsol": 3.47, "PBEsol on the mesh": 4.77}, "core's_part_of_a_in_HSE06_MHz": -3.41, "axial_b_MHz": {"HSE06": 3.08, "DD-PBE0": 3.16, "r²SCAN": 3.27, "PBEsol": 3.02, "PBEsol on the mesh": 2.9}, "principal_values_in_HSE06_MHz": [11.2, 2.09, 1.91], "axis_of_b_in_HSE06": "0.61 0.78 -0.15"}], "zero_field_splitting": {"about": "It's for H = D(Sz² − S(S+1)/3) + E(Sx² − Sy²), and has only the electrons' magnetic dipole interaction, in one spin-polarised determinant. That leaves out spin–orbit coupling, which matters beside heavier atoms, or where two spins share one atom or a diatomic. It isn't corrected for spin contamination, which can change it by tens of per cent. A D or an E under about 150 MHz can be wholly the supercell's, and where E is near D/3, D's sign means little. Unless symmetry makes it zero, a small E beside a large D is rough, and is given only as a bound. It missed its check against 8 measured centres in diamond, SiC and h-BN: HSE06's median error in D's size was 42%, with 6 too large, and PBEsol's was 23%.", "D_MHz": {"HSE06": 1483, "DD-PBE0": 1335, "r²SCAN": 1399, "PBEsol": 1063}, "axis_in_HSE06": "0.78 -0.45 0.43"}, "agreement_between_methods": {"about": "Each is against HSE06. The overlap is 1 − Σ|s − s′|/Σ(|s| + |s′|) over all atoms, and is 1 where their spins are the same. The counts and the mean are over the shells above that have a principal value of 5 MHz or more in HSE06, and the mean is of the changes' sizes, in the principal value whose axis lies nearest to that of HSE06's largest.", "DD-PBE0": {"overlap_of_the_atoms'_spins": 0.95, "shells_with_the_same_sign_of_a": "7 of 7", "same_strongest_shell": true, "mean_change_in_the_largest_principal_value_percent": 12}, "r²SCAN": {"overlap_of_the_atoms'_spins": 0.94, "shells_with_the_same_sign_of_a": "7 of 7", "same_strongest_shell": true, "mean_change_in_the_largest_principal_value_percent": 14}, "PBEsol": {"overlap_of_the_atoms'_spins": 0.83, "shells_with_the_same_sign_of_a": "7 of 7", "same_strongest_shell": true, "mean_change_in_the_largest_principal_value_percent": 38}}, "host_crystal": {"space_group": "P6_3mc", "primitive_cell_Å": ["3.0779 0.0000 0.0000", "-1.5390 2.6655 0.0000", "0.0000 0.0000 10.0772"], "supercell_matrix": [[0, 4, 0], [2, -1, -1], [-5, -2, 0]], "nearest_image_Å": 12.3}, "run_times": ["a rough start in PBEsol or PBEsol+U, an HSE06 relaxation, and the couplings in HSE06 and then in the three other methods, and in PBEsol on a mesh, in VASP (160 atoms): 16,687 s on 16 vCPUs (AMD EPYC)."]}